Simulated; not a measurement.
{"formula": "WMoBeB", "space_group": "Amm2", "property": "plasma frequency and Fermi velocity", "method": {"name": "r²SCAN", "program": "The DFT code and BoltzTraP2 26.3.1", "known_error": "In our tests on 28 metals, its plasma frequencies missed the measured ones by 13% in the median and were mostly too high, most of all in the magnets Fe and FeSn, at 1.7 and 2.6 times the measured."}, "notes": ["BoltzTraP2 interpolated the bands from 688 irreducible k-points. The sums over the Fermi surface are at 300 K, without spin–orbit coupling. The plasma frequency is Drude's, unscreened. All electrons are taken to have one mean free path λ, which isn't calculated. Correlations that make electrons heavier are left out."], "values": {"plasma_frequency_eV": 5.67, "rms_fermi_velocity_1e5_m_per_s": 5.73, "resistivity_times_mean_free_path_1e-16_ohm_m2": 9.59, "lowest_plasma_frequency_eV": 4.86, "highest_plasma_frequency_eV": 6.27, "resistivity_times_mean_free_path_along_best_axis_1e-16_ohm_m2": 7.85, "resistivity_times_mean_free_path_along_worst_axis_1e-16_ohm_m2": 12.5}, "structure": {"cell": {"a": 3.164, "b": 3.171, "c": 8.605}, "sites": [["W", "2a", 0, 0, 0], ["Mo", "2b", 0.5, 0, 0.2961], ["Be", "2a", 0, 0, 0.7116], ["B", "2b", 0.5, 0, 0.5806]], "relaxed_in": "r²SCAN", "starting_structure": "a calculated one from the Alexandria database"}, "ground_state": {"method": "r²SCAN", "program": "dft", "energy_above_hull_meV_per_atom": 0, "magnetic_order": "none"}, "notes_on_the_results": {"notes": ["The plasma frequency is 6.27 eV along c, 5.79 along a and 4.86 along b, with a root mean square of 5.67. On their own k-mesh, these sums have 0.40 states per eV and atom at the Fermi level.", "The resistivity times λ is 7.85 × 10⁻¹⁶ Ω m² along c, 9.47 along a and 12.5 along b, with a harmonic mean of 9.59."]}, "run_times": {"this_property": ["r²SCAN single point with band energies, 3 runs (4 atoms, 972 k-points): from 5 s (bands at 288 k-points) to 7 s (bands at 320 k-points) on 4 vCPUs (AMD EPYC), summing to 19 s.", "BoltzTraP2, band interpolation and Boltzmann transport, 2 runs (4 atoms): 10 s (3 bands, 288 irreducible k-points) and 13 s (4 bands, 688 irreducible k-points) on 4 vCPUs (AMD EPYC).", "Together these used 2.8 vCPU-minutes."]}}